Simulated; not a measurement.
{"formula": "Rb2KNiBr6", "space_group": "P2_1/c", "property": "magnetic ground state among collinear orders", "method": {"name": "r²SCAN+U+rVV10 (U = 2.4 eV on Ni)", "program": "dft", "known_error": "On oxides and halides with a U in our tests, it told rightly whether a magnet has a net moment or is an antiferromagnet in 158 of 184, missed measured ordered moments by 0.3 μB on average, and gave an order to 10 of 11 that really have none. Its competing phases and elements may have used any of our builds. Put on one zero, their energies agreed within 0.13 meV per atom in nine of ten, but about one magnetic run in fifty ended in another state."}, "notes": ["The moments are spins alone, and a site's is that within a sphere whose radius is about 0.4 of its atom's shortest bond.", "A label such as Br1 counts that element's sites, in the structure's order.", "In our tests on five chlorides and bromides, the gap in r²SCAN with a U was up to 1.5 eV too narrow."], "caution": "Some of these results are doubtful; see the notes after them.", "structure": {"cell": {"a": 6.704, "b": 8.402, "c": 13.17, "beta": 118.48}, "sites": [["Rb", "4e", 0.2985, 0.0804, 0.7606], ["K", "2a", 0, 0, 0], ["Ni", "2d", 0.5, 0, 0.5], ["Br", "4e", 0.2354, 0.0253, 0.2755], ["Br", "4e", 0.1709, 0.6255, 0.0155], ["Br", "4e", 0.4204, 0.2156, 0.0326]], "relaxed_in": "r²SCAN+U+rVV10 (U = 2.4 eV on Ni)", "starting_structure": "a calculated one from the Alexandria database"}, "values": {"magnetic_order": "ferromagnetic", "kind_of_order_is_decided_in_this_method": false, "net_moment_μB_per_formula_unit": 1.0, "magnetisation_T": 0.036, "site_moments_μB": {"Ni": 1.63, "Br1": 0.04, "Br2": -0.25}, "list_of_orders": [{"order": "spins opposed in none of the Ni–Ni pairs at 6.70 Å and half at 7.81 Å", "energy_meV_per_magnetic_atom": -0.1}, {"order": "parallel spins (a net 1.0 μB per formula unit)", "energy_meV_per_magnetic_atom": 0}, {"order": "spins opposed in none of the Ni–Ni pairs at 6.70 Å and all at 7.81 Å", "energy_meV_per_magnetic_atom": 0.6}, {"order": "spins opposed in none of the Ni–Ni pairs at 6.70 Å and half at 7.81 Å, with other directions of the spins on Br (a net 1.0 μB per formula unit)", "energy_meV_per_magnetic_atom": 15.5}, {"order": "spins opposed in all of the Ni–Ni pairs at 6.70 Å and all at 7.81 Å", "energy_meV_per_magnetic_atom": 16.1}]}, "ground_state": {"method": "r²SCAN+U+rVV10", "program": "dft", "energy_above_hull_meV_per_atom": 98}, "notes_on_the_results": {"notes": ["By their coarse meshes of k-points, the list's energies can be several meV off.", "The crystal's relaxation moved far from the starting structure.", "The magnetic order is undecided, since the lowest states are too close to rank with confidence. One of them has opposed spins and no net moment, and the values are for another.", "This is the lowest state found from 27 collinear starts. The list's distances and energies, per Ni, are from rougher runs with fewer k-points, on one structure close to the final one. With the full k-points, and relaxed only where that promised a gain, the best other state lies within 0.1 meV per Ni of it. The gap depends on the order: in r²SCAN+U+rVV10 and on the same k-points, another state, with opposed spins and no net moment, has a gap that is 0.06 eV wider. In the list, each spin on Br was started as it lies to its nearest metal spin in this state, unless it has other directions. Spins are parallel on the metal atoms, but some on Br are opposed to them, so it's in effect a ferrimagnet. The list leaves out further states, from +15.8 up."]}}